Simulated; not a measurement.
{"material": "amorphous SiO₂/largely crystalline HfO₂ with an oxide layer of 75% Ba and 25% Ta", "family": "dipole layers between amorphous silica and largely crystalline hafnia", "design": {"dopant": "Ta", "codopant": "Ba", "share": 75}, "added_cations_1e14_per_cm2": {"Ba": 5.44, "Ta": 1.81}, "method": "Learned potentials made this structure. NEP89 quenched the two films, and PET-MAD relaxed them, and then, with every mass set to 25 u, melted the middle of the stack at 5000 K, held it at 3200 K for 4.5 ps, cooled it to 1400 K in 9 ps and then to 100 K, and relaxed it. r²SCAN at 500 eV (PAW, Γ point, dipole correction) then relaxed it for up to 12 steps, towards 0.12 eV/Å. Atoms tagged 0 stayed where the potentials put them, and those tagged 2 moved as one body. The undoped stacks' and crystalline oxides' values were calculated beforehand in the DFT code, with the same PAW files. A threshold shift is the vacuum step of a blank, which is the same stack with a layer of HfO₂, less this stack's.", "check_against_measurements": "This method missed its check: for six elements, differences between mean shifts were 0.32 V off, where 0.25 was allowed and predicting no change gives 0.44. That supports a large change's direction, and not its size. The other quantities are unchecked. No measured shift was compared for Ba.", "limits": "There is no silicon channel, gate metal or fixed charge, and the layer was put at the interface by hand. The potentials have no explicit long-range electrostatics. PET-MAD's energies favour large dipoles more than r²SCAN's do, so it probably exaggerates differences between layers. The slab's free faces can set its gap. The melt's height is fixed by an assumed volume for each oxide, which the added thickness mostly repeats.", "note": "This is one small glass. Its step scatters from glass to glass by 0.6 to 1.2 V, depending on the layer, so only the mean of many is a prediction. A state's shares are as the DFT code divides it among the atoms, and another division would give other shares.", "zero_of_the_shifts": "The blank only adds HfO₂ to HfO₂, which should shift nothing, yet its vacuum step lies 0.26 ± 0.05 V from that of the stack with no layer, for an unknown cause. So the zero of these shifts is unsure by about that much, and those from the blank were mostly more negative than the measured ones.", "threshold_shift_of_all_cells_V": {"mean": -1.09, "standard_error": 0.079, "cells": 127, "mean_from_the_stack_with_no_layer": -0.825}, "r2SCAN": {"vacuum_step_hafnia_less_silica_eV": 0.077, "slab_gap_eV": 3.885, "highest_filled_state_shares": {"O": 0.92, "Si": 0.0, "Hf": 0.03, "Ba": 0.04, "Ta": 0.0}, "lowest_empty_state_shares": {"O": 0.71, "Si": 0.22, "Hf": 0.01, "Ba": 0.06, "Ta": 0.01}, "threshold_shift_V": -1.429, "largest_force_left_eV_per_angstrom": 0.039, "dopants": {"Ba": {"effective_coordination_number": 5.46, "oxygen_bond_angstrom": 2.698, "share_of_its_oxygens_on_Si": 0.41, "share_of_its_oxygens_on_Hf": 0.45}, "Ta": {"effective_coordination_number": 4.29, "oxygen_bond_angstrom": 1.88, "share_of_its_oxygens_on_Si": 0.22, "share_of_its_oxygens_on_Hf": 0.44}}, "Si_O_Si_bridges": 45, "oxygens_on_one_Si": 6, "O_O_bonds": 0}, "structure_from_the_learned_potentials": {"cell_angstrom": [10.5, 10.5, 29.0], "elements": "O O O O Si O O Si O Si O Si O O O O O Si Si O O Si Si Si O Si O O O Si O O O Si Si O O O Si O Si O O Si O Si O O Si O O O O O Si O O O O O O Si O Si Si O O O Si O O Si O O Hf O O O O O Hf O Hf Hf O O O Hf Hf O Hf Hf O O Hf Hf O O O O O O O O O Hf O O Hf Hf O O O O O O O Hf O O O Hf Hf Hf O Hf Hf O O O Hf O O O Hf O O O Hf O Hf O Hf O Ba Ba O O O Ta O O Ba Ba O O O O O Ta Ba O Ba", "tags": "1110101011001110101010100111111101010000011100000000000110011100111100011122121222121121222221111111221212212122121121211121112222122112211121221111111111111111111", "positions_angstrom": [[3.017, 5.765, 11.392], [7.8, 8.111, 9.664], [9.799, 2.512, 11.844], [5.884, 2.443, 5.273], [9.957, 2.619, 10.232], [0.564, 1.267, 5.188], [7.313, 2.016, 12.469], [8.22, 1.629, 8.073], [8.879, 5.887, 8.802], [4.009, 5.228, 10.22], [4.979, 0.571, 7.038], [3.121, 4.092, 7.456], [6.924, 10.054, 11.463], [0.481, 8.663, 9.674], [3.512, 7.407, 13.52], [8.508, 2.124, 5.033], [9.379, 8.972, 11.663], [9.2, 8.319, 5.65], [1.502, 7.838, 8.709], [8.0, 7.351, 5.044], [5.654, 1.262, 9.371], [5.835, 0.018, 8.291], [7.74, 8.598, 11.294], [1.862, 1.843, 8.55], [3.276, 1.653, 5.404], [4.432, 7.715, 8.857], [8.573, 2.106, 9.572], [3.227, 4.907, 8.837], [10.089, 6.486, 11.025], [2.381, 6.688, 12.666], [8.414, 4.157, 13.712], [1.002, 6.291, 8.837], [7.012, 6.582, 7.321], [10.23, 5.664, 9.619], [3.934, 6.487, 5.943], [2.952, 8.136, 9.377], [9.583, 1.3, 7.27], [5.411, 6.386, 5.248], [4.66, 1.943, 6.223], [0.157, 7.94, 5.001], [6.974, 6.236, 5.72], [1.372, 8.024, 12.113], [3.135, 1.868, 9.586], [8.656, 2.73, 13.088], [1.915, 0.639, 7.459], [9.534, 1.0, 5.666], [1.792, 3.168, 7.588], [2.84, 7.321, 5.084], [8.152, 7.243, 8.281], [7.395, 0.229, 7.885], [2.162, 9.77, 5.198], [4.149, 7.168, 7.384], [7.429, 4.682, 5.402], [3.195, 5.057, 6.168], [1.643, 8.293, 5.581], [0.652, 1.675, 9.652], [4.984, 6.516, 9.823], [9.048, 9.944, 5.399], [7.467, 2.858, 7.315], [7.276, 7.611, 12.429], [4.76, 3.772, 10.509], [6.269, 0.798, 12.303], [4.41, 3.12, 7.312], [1.981, 0.748, 5.813], [4.6, 2.146, 10.245], [10.416, 4.107, 9.871], [5.37, 9.055, 8.782], [4.86, 1.422, 11.703], [7.337, 3.072, 5.707], [9.196, 7.953, 7.253], [1.437, 8.235, 7.178], [0.092, 8.026, 11.115], [0.644, 3.179, 20.32], [9.319, 5.8, 18.145], [2.304, 0.362, 23.571], [0.552, 6.761, 23.995], [5.83, 2.912, 18.305], [2.308, 9.609, 21.987], [9.344, 3.138, 18.482], [5.805, 9.616, 21.983], [9.303, 0.364, 23.569], [5.805, 7.09, 22.184], [9.302, 9.674, 19.788], [5.804, 0.366, 23.568], [7.508, 5.693, 19.896], [0.476, 0.444, 20.058], [5.804, 1.84, 22.178], [7.69, 1.988, 18.556], [7.556, 8.203, 22.467], [7.555, 4.321, 23.94], [5.804, 5.616, 23.572], [0.556, 2.949, 22.469], [4.056, 4.32, 23.944], [5.739, 5.678, 18.088], [7.573, 6.986, 18.153], [2.262, 9.763, 19.84], [7.528, 3.166, 20.308], [4.044, 8.413, 20.307], [9.31, 1.701, 14.168], [0.475, 2.082, 16.482], [0.554, 4.319, 23.94], [9.305, 7.084, 22.174], [4.308, 0.382, 19.729], [7.558, 6.763, 23.994], [7.598, 8.45, 20.381], [7.555, 2.953, 22.466], [2.304, 7.082, 22.181], [2.286, 8.428, 18.371], [4.053, 8.201, 22.471], [0.623, 1.939, 18.661], [7.555, 9.571, 23.942], [0.553, 9.568, 23.938], [7.396, 0.349, 19.603], [2.305, 1.832, 22.18], [4.047, 3.125, 20.275], [5.876, 8.334, 18.301], [4.052, 6.762, 23.999], [5.793, 4.52, 19.805], [9.306, 1.835, 22.18], [2.33, 5.886, 18.263], [7.487, 6.743, 16.183], [2.32, 4.609, 19.86], [4.054, 2.952, 22.469], [9.294, 4.642, 19.855], [9.233, 8.345, 18.297], [0.491, 7.056, 18.37], [2.304, 5.612, 23.573], [5.804, 4.368, 21.985], [4.054, 1.512, 23.995], [4.056, 9.57, 23.944], [3.942, 1.912, 18.534], [7.553, 1.513, 23.993], [9.302, 9.612, 21.984], [9.446, 0.597, 18.034], [5.838, 9.508, 19.914], [9.305, 4.362, 21.983], [0.554, 1.51, 23.998], [0.524, 8.449, 20.263], [4.085, 7.077, 18.418], [4.104, 5.667, 20.052], [9.304, 5.615, 23.566], [2.35, 3.214, 18.296], [0.555, 8.198, 22.466], [2.307, 4.361, 21.988], [9.502, 6.587, 14.329], [2.171, 9.089, 15.952], [5.772, 0.374, 13.831], [2.791, 0.776, 14.279], [7.751, 1.831, 16.48], [9.528, 1.059, 16.042], [1.379, 5.785, 13.52], [4.473, 1.018, 16.642], [5.693, 7.999, 14.577], [2.492, 5.143, 15.767], [2.247, 0.671, 18.302], [3.988, 7.203, 16.449], [10.192, 9.994, 15.299], [0.677, 7.031, 16.392], [4.515, 3.214, 14.78], [4.408, 1.401, 14.842], [0.683, 0.352, 12.898], [0.543, 5.699, 20.023], [6.702, 4.237, 15.908]]}, "structure_after_r2SCAN": {"cell_angstrom": [10.5, 10.5, 29.0], "elements": "O O O O Si O O Si O Si O Si O O O O O Si Si O O Si Si Si O Si O O O Si O O O Si Si O O O Si O Si O O Si O Si O O Si O O O O O Si O O O O O O Si O Si Si O O O Si O O Si O O Hf O O O O O Hf O Hf Hf O O O Hf Hf O Hf Hf O O Hf Hf O O O O O O O O O Hf O O Hf Hf O O O O O O O Hf O O O Hf Hf Hf O Hf Hf O O O Hf O O O Hf O O O Hf O Hf O Hf O Ba Ba O O O Ta O O Ba Ba O O O O O Ta Ba O Ba", "tags": "1110101011001110101010100111111101010000011100000000000110011100111100011122121222121121222221111111221212212122121121211121112222122112211121221111111111111111111", "positions_angstrom": [[3.094, 5.7, 11.335], [7.78, 8.042, 9.637], [9.887, 2.375, 11.779], [5.884, 2.443, 5.273], [9.974, 2.557, 10.19], [0.564, 1.267, 5.188], [7.34, 1.831, 12.381], [8.22, 1.629, 8.073], [8.904, 5.858, 8.718], [4.09, 5.198, 10.183], [4.979, 0.571, 7.038], [3.121, 4.092, 7.456], [6.958, 9.962, 11.227], [0.449, 8.562, 9.655], [3.602, 7.462, 13.344], [8.508, 2.124, 5.033], [9.364, 8.825, 11.623], [9.2, 8.319, 5.65], [1.506, 7.783, 8.698], [8.0, 7.351, 5.044], [5.664, 1.279, 9.335], [5.835, 0.018, 8.291], [7.726, 8.493, 11.268], [1.862, 1.843, 8.55], [3.276, 1.653, 5.404], [4.442, 7.706, 8.86], [8.564, 2.087, 9.568], [3.269, 4.896, 8.825], [10.085, 6.344, 10.971], [2.484, 6.637, 12.587], [8.618, 3.713, 13.778], [1.028, 6.225, 8.778], [7.012, 6.582, 7.321], [10.241, 5.588, 9.537], [3.934, 6.487, 5.943], [2.951, 8.096, 9.377], [9.583, 1.3, 7.27], [5.411, 6.386, 5.248], [4.66, 1.943, 6.223], [0.157, 7.94, 5.001], [6.974, 6.236, 5.72], [1.394, 7.899, 12.014], [3.133, 1.875, 9.593], [8.76, 2.342, 13.027], [1.915, 0.639, 7.459], [9.534, 1.0, 5.666], [1.792, 3.168, 7.588], [2.84, 7.321, 5.084], [8.152, 7.243, 8.281], [7.395, 0.229, 7.885], [2.162, 9.77, 5.198], [4.149, 7.168, 7.384], [7.429, 4.682, 5.402], [3.195, 5.057, 6.168], [1.643, 8.293, 5.581], [0.653, 1.597, 9.613], [5.041, 6.498, 9.779], [9.048, 9.944, 5.399], [7.467, 2.858, 7.315], [7.218, 7.512, 12.376], [4.822, 3.737, 10.482], [6.301, 0.613, 12.164], [4.41, 3.12, 7.312], [1.981, 0.748, 5.813], [4.617, 2.121, 10.242], [10.429, 4.027, 9.774], [5.355, 9.058, 8.765], [4.879, 1.324, 11.656], [7.337, 3.072, 5.707], [9.196, 7.953, 7.253], [1.437, 8.235, 7.178], [0.069, 7.882, 11.091], [0.684, 2.072, 19.898], [9.342, 4.826, 17.857], [2.358, -0.787, 23.158], [0.605, 5.612, 23.582], [5.864, 1.902, 17.924], [2.361, 8.46, 21.574], [9.374, 2.114, 18.031], [5.859, 8.467, 21.57], [9.357, -0.786, 23.156], [5.858, 5.94, 21.771], [9.344, 8.666, 19.403], [5.858, -0.783, 23.154], [7.57, 4.592, 19.619], [0.518, -0.634, 19.624], [5.858, 0.69, 21.764], [7.718, 0.948, 18.142], [7.609, 7.054, 22.054], [7.609, 3.172, 23.527], [5.858, 4.467, 23.159], [0.61, 1.8, 22.056], [4.109, 3.171, 23.531], [5.862, 4.726, 17.808], [7.636, 6.036, 17.982], [2.336, 8.706, 19.448], [7.594, 2.053, 19.902], [4.113, 7.312, 19.902], [9.387, 1.11, 13.875], [0.561, 1.038, 16.073], [0.608, 3.17, 23.527], [9.359, 5.935, 21.761], [4.33, -0.682, 19.353], [7.611, 5.614, 23.581], [7.61, 7.317, 19.903], [7.609, 1.804, 22.053], [2.358, 5.933, 21.768], [2.379, 7.399, 17.983], [4.107, 7.052, 22.058], [0.672, 0.879, 18.224], [7.608, 8.422, 23.529], [0.607, 8.419, 23.525], [7.446, -0.724, 19.182], [2.358, 0.683, 21.766], [4.086, 2.028, 19.893], [5.853, 7.387, 17.843], [4.106, 5.612, 23.586], [5.853, 3.448, 19.446], [9.359, 0.686, 21.766], [2.338, 4.847, 17.902], [7.526, 5.985, 15.97], [2.357, 3.521, 19.472], [4.108, 1.803, 22.056], [9.348, 3.551, 19.476], [9.316, 7.38, 17.93], [0.552, 6.047, 18.103], [2.358, 4.463, 23.159], [5.858, 3.218, 21.572], [4.107, 0.363, 23.582], [4.109, 8.421, 23.531], [3.982, 0.875, 18.169], [7.607, 0.364, 23.58], [9.356, 8.463, 21.571], [9.468, -0.399, 17.6], [5.856, 8.471, 19.508], [9.359, 3.212, 21.57], [0.608, 0.361, 23.585], [0.59, 7.369, 19.867], [4.118, 6.009, 18.029], [4.139, 4.566, 19.639], [9.358, 4.466, 23.153], [2.402, 2.166, 17.884], [0.609, 7.049, 22.053], [2.36, 3.212, 21.575], [9.474, 6.26, 14.239], [2.119, 8.204, 15.578], [5.855, -0.041, 13.587], [2.798, 0.121, 14.03], [7.724, 0.834, 16.07], [9.51, 0.141, 15.639], [1.527, 5.708, 13.444], [4.555, -0.051, 16.324], [5.776, 7.515, 14.766], [2.272, 4.189, 15.418], [2.304, -0.376, 17.912], [4.019, 6.067, 16.054], [10.03, 9.089, 14.798], [0.67, 6.151, 16.138], [4.412, 2.501, 14.795], [4.404, 0.693, 14.645], [0.886, 0.131, 12.522], [0.596, 4.604, 19.689], [6.712, 3.538, 15.632]]}, "run_times": ["melt and quench of 2 cells with the learned potential PET-MAD, 64 runs (163 atoms): 2,052 to 5,131 s each on 4 vCPUs (AMD EPYC, Intel Xeon).", "r²SCAN relaxation, 128 runs (163 atoms): 124 to 1,197 s each on 16 vCPUs (AMD EPYC, Intel Xeon).", "HSE06 single point, 4 runs (163 atoms): 412 to 1,347 s each on 16 vCPUs (AMD EPYC, Intel Xeon)."]}